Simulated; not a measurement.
{"formula": "In4Sn3O12", "space_group": "P1", "property": "Seebeck coefficient against doping and temperature", "of": {"carriers": "electrons"}, "method": {"name": "Boltzmann equation at a constant relaxation time, on HSE06's bands with spin–orbit coupling, as our own script fitted them to its levels and r²SCAN's", "program": "The DFT code and BoltzTraP2 26.3.1"}, "notes": ["BoltzTraP2 interpolated the bands from 215 k-points that symmetry leaves distinct, and misses further points near the edges by about 3 meV.", "Each mass is that of one parabolic band with as many electrons and the same conductivity or Seebeck coefficient.", "The values without an axis are for grains of all orientations side by side. In so low a symmetry the axes are the conductivity's principal ones, which are found anew at each doping and temperature.", "While one sign of carrier conducts, the coefficient depends on how the relaxation time changes with energy, and not on its length. The second set of values has scattering in proportion to the density of states, which in doped crystals missed measurements by more, nearly always falling short, and sometimes had the wrong sign.", "The highest power factor is sought among the dopings of 10¹⁷ to 10²¹ per cm³ that give the coefficient the carriers' own sign, and leave the Fermi level within 0.5 eV of the gap.", "Doping only moves the Fermi level in the static crystal's bands, which is crude at 10²¹ per cm³. Phonon drag and polarons are left out, and whether the crystal can be so doped or so heated isn't calculated.", "The remaining notes are on the crystal's structure and ground state.", "The gap of an oxide of Zn, Cd, In or tetravalent Sn in r²SCAN is often half the real one."], "caution": "Some of these results are doubtful; see the notes after them.", "structure": {"cell": {"a": 6.184, "b": 6.242, "c": 6.273, "alpha": 99.47, "beta": 99.46, "gamma": 99.46}, "sites": [["In", "1a", 0, 0, 0], ["In", "1a", 0.0924, 0.5525, 0.2547], ["In", "1a", 0.5343, 0.2897, 0.18], ["In", "1a", 0.7058, 0.8153, 0.4666], ["Sn", "1a", 0.2558, 0.0831, 0.5444], ["Sn", "1a", 0.3968, 0.6902, 0.8627], ["Sn", "1a", 0.7922, 0.3746, 0.7243], ["O", "1a", 0.0781, 0.5859, 0.9063], ["O", "1a", 0.2159, 0.2647, 0.294], ["O", "1a", 0.3022, 0.7595, 0.5544], ["O", "1a", 0.3403, 0.0032, 0.9568], ["O", "1a", 0.4521, 0.373, 0.7511], ["O", "1a", 0.478, 0.6252, 0.1739], ["O", "1a", 0.574, 0.105, 0.4609], ["O", "1a", 0.7147, 0.7684, 0.8058], ["O", "1a", 0.8106, 0.2736, 0.0248], ["O", "1a", 0.8144, 0.4975, 0.4479], ["O", "1a", 0.9856, 0.1179, 0.6822], ["O", "1a", 0.9841, 0.8667, 0.2874]], "relaxed_in": "r²SCAN", "starting_structure": "a calculated one from the Materials Project"}, "values": {"net_doping_per_cm3": [1e+18, 1e+19, 1e+20, 1e+21], "seebeck_coefficient_microvolt_per_K": {"300 K": [-296, -122, -31, null], "600 K": [-386, -197, -62, null], "900 K": [-439, -246, -90, null]}, "seebeck_coefficient_with_scattering_by_density_of_states_microvolt_per_K": {"300 K": [-248, -88, -16, null], "600 K": [-336, -153, -34, null], "900 K": [-388, -198, -53, null]}, "seebeck_coefficient_by_axis_microvolt_per_K": {"best conducting": {"300 K": [-296, -122, -31, null], "600 K": [-385, -197, -62, null], "900 K": [-439, -246, -90, null]}, "second": {"300 K": [-296, -122, -31, null], "600 K": [-386, -197, -62, null], "900 K": [-439, -246, -90, null]}, "third": {"300 K": [-296, -123, -31, null], "600 K": [-386, -197, -62, null], "900 K": [-439, -246, -90, null]}}, "conductivity_over_relaxation_time_1e18_per_ohm_m_s": {"300 K": [0.13, 1.3, 11, null], "600 K": [0.12, 1.2, 11, null], "900 K": [0.12, 1.2, 11, null]}, "conductivity_over_relaxation_time_by_axis_1e18_per_ohm_m_s": {"best conducting": {"300 K": [0.13, 1.3, 11, null], "600 K": [0.13, 1.2, 11, null], "900 K": [0.12, 1.2, 11, null]}, "second": {"300 K": [0.13, 1.3, 11, null], "600 K": [0.12, 1.2, 11, null], "900 K": [0.12, 1.2, 11, null]}, "third": {"300 K": [0.13, 1.3, 11, null], "600 K": [0.12, 1.2, 11, null], "900 K": [0.12, 1.2, 11, null]}}, "fermi_level_above_the_conduction_band_bottom_eV": {"300 K": [-0.02, 0.07, 0.34, null], "600 K": [-0.1, 0.04, 0.33, null], "900 K": [-0.2, -0.01, 0.32, null]}, "conductivity_mass_in_electron_masses": {"300 K": [0.22, 0.22, 0.25, null], "600 K": [0.23, 0.23, 0.25, null], "900 K": [0.23, 0.24, 0.26, null]}, "seebeck_mass_in_electron_masses": {"300 K": [0.21, 0.21, 0.23, null], "600 K": [0.22, 0.22, 0.23, null], "900 K": [0.22, 0.22, 0.23, null]}, "highest_power_factor_over_relaxation_time_1e10_W_per_m_K2_s": {"300 K": 1.9, "600 K": 5.3, "900 K": 9.5}, "doping_at_that_power_factor_per_cm3": {"300 K": 9e+18, "600 K": 2e+19, "900 K": 5e+19}, "seebeck_coefficient_at_that_power_factor_microvolt_per_K": {"300 K": -130, "600 K": -134, "900 K": -134}, "gap_of_these_bands_eV": 2.75}, "ground_state": {"method": "r²SCAN", "program": "dft", "energy_above_hull_meV_per_atom": 40, "magnetic_order": "none"}, "notes_on_the_results": {"notes": ["The bands are r²SCAN's, corrected by a fit to HSE06's own levels at 40 k-points. Near the edges the fit misses a point that is left out of it by about 4 meV, on average.", "The bands have a gap of 2.75 eV, against a gap of 1.79 eV in r²SCAN with spin–orbit coupling.", "Within 0.3 eV of their bottom, the conduction bands have minima at Γ (one valley).", "A null Seebeck coefficient at one doping is where the Fermi level would lie over 0.5 eV beyond the gap, which wasn't calculated."], "on_the_method": {"known_error": "In our only tests with gaps over 1 eV in r²SCAN, on three oxides and TiCoSb, whose gaps reach 2.2 eV, it fell short of all 14 measured coefficients, typically by a third."}}, "run_times": {"this_property": ["r²SCAN+SOC single point with band energies, 7 runs (19 atoms, 48 k-points): from 27 s (bands at 8 k-points) to 60 s (bands at 83 k-points) on 16 vCPUs (AMD EPYC), summing to 4.8 min.", "Gaussian-process model of a hybrid's correction to the bands, 3 runs: 2 to 3 s each on 4 vCPUs (AMD EPYC), summing to 8 s.", "HSE06+SOC single point with band energies, 3 runs (19 atoms, 18 k-points, light settings): from 3.8 min (bands at 9 k-points) to 4.8 min (bands at 12 k-points) on 16 vCPUs (AMD EPYC), summing to 13 min.", "BoltzTraP2, band interpolation and Boltzmann transport (19 atoms, 30 bands, 215 irreducible k-points): 21 s on 4 vCPUs (AMD EPYC).", "BoltzTraP2, band interpolation and search for valleys (19 atoms, 30 bands, 215 irreducible k-points): 9 s on 4 vCPUs (AMD EPYC).", "Together these used 4.8 vCPU-hours."]}}